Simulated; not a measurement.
{"material": "amorphous Zr₅₂Ta₂₅Al₂₃ oxide", "family": "optical oxide films and glasses", "design": {"base": "Zr", "second": "Ta", "second_percent": 25, "third": "Al", "third_percent": 23, "fourth": null, "fourth_percent": 0}, "nominal_atomic_percent": {"Al": 7.64, "O": 66.78, "Ta": 8.31, "Zr": 17.28}, "method": "The learned potential PET-MAD-S 1.6 cooled 6 melts of about 100 atoms (starting temperature 4000 to 4400 K) at 88 to 98 K/ps, with its pressure corrected to DFT's, to 45% of their starting temperature, and then to 300 K in a few ps. r²SCAN+rVV10 then relaxed each glass's atoms and volume at 0 K. Springs kept the hot anions from pairing. So fast a quench leaves more disorder than a real glass has, and the composition may really crystallise or unmix. VASP then calculated the cells in r²SCAN+rVV10 at one k-point, without spin. A cell counts as relaxed if no force is over 0.15 eV/Å. A learned potential proposes how the ions follow a strain or a field, and directions in which it slides are pinned. That can leave one cell's modulus a fifth too high. The moduli are Voigt's averages, an upper bound. Neighbours are counted within 1.32 times the cation's usual distance to its three nearest anions, and their means are over the cations. The mean bond length averages each kind of bond's median. The formation energy is from the elements' crystals and molecules, whose runs had their own cutoff and k-meshes, with no correction. The electrons' responses are plain r²SCAN's. The spectrum is of independent electrons on a finer mesh, with the empty bands raised by HSE06's shift. Tauc's line is fitted where α is 30,000 to 200,000 per cm, and no gap is given where it ends well below the cells' lowest transitions. The index is at 633 nm, from ε∞ in a finite field, with that spectrum's dispersion.", "check_against_measurements": {"summary": "Against measurements on dense films and bulk glasses of oxides and oxynitrides, this method's mean error, and its root-mean-square error in a change, were: density 1% low and 5% (45 cases); Young's modulus 18% low and 21% (29 cases); index 1% high and 3% (34 cases); dielectric constant κ 3% low and 37% (76 cases); Tauc gap 13% low and 23% (31 cases, and 1 with no value). Over amorphous materials of all sorts, they were 1% high and 2% for 50 bond lengths, and 1% high and 13% for 53 coordination numbers. No formation energy or thermal conductivity was compared.", "properties": {"density": {"bar": "met", "least_change_taken_as_resolved": "12%"}, "Young's modulus": {"bar": "missed, with an error in a change of 21% (23% among films), against a bar of 11% and 64% for predicting no change", "least_change_taken_as_resolved": "26%"}, "refractive index": {"bar": "missed, with an error in a change of 4.1% among films, against a bar of 3.5% and 19% for predicting no change", "least_change_taken_as_resolved": "7%"}, "dielectric constant κ": {"bar": "missed, with an error in a change of 37% (45% among films), against a bar of 15% and 90% for predicting no change", "least_change_taken_as_resolved": "57%"}, "Tauc gap": {"bar": "missed, with an error in a change of 23%, against a bar of 9% and 39% for predicting no change", "least_change_taken_as_resolved": "26%"}, "mean bond length": {"bar": "missed, with an error in a change of 2.7% among films, against a bar of 2% and 22% for predicting no change", "least_change_taken_as_resolved": "4%"}, "mean coordination number": {"bar": "missed, with an error in a change of 13% (15% among films), against a bar of 10% and 69% for predicting no change", "least_change_taken_as_resolved": "17%"}}}, "known_limit": "In the comparison with measurements, five of nine films with much La or Zr had a calculated κ of 1.6 to 1.8 times the measured one, though two of LaLuO₃ had a third too little. So a rise in κ that comes from adding either may not be real.", "density_g_per_cm3": {"mean": 5.806, "standard_error": 0.037, "cells": 6}, "youngs_modulus_gpa": {"mean": 121.438, "standard_error": 3.925, "cells": 6}, "refractive_index": {"mean": 2.067, "standard_error": 0.005, "cells": 4}, "static_dielectric_constant": {"mean": 17.699, "standard_error": 0.597, "cells": 4}, "tauc_gap_ev": {"mean": 4.956, "standard_error": 0.015, "cells": 4}, "mean_coordination": {"mean": 5.89, "standard_error": 0.024, "cells": 6}, "mean_bond_length_angstrom": {"mean": 2.037, "standard_error": 0.003, "cells": 6}, "formation_energy_ev_per_atom": {"mean": -3.383, "standard_error": 0.007, "cells": 6}, "reuss_lower_bound_on_youngs_modulus_gpa": 107.803, "neighbours": {"Al": {"O": {"number": 4.522, "median_distance_angstrom": 1.796}}, "O": {"Al": {"number": 0.517, "median_distance_angstrom": 1.796}, "Ta": {"number": 0.729, "median_distance_angstrom": 1.982}, "Zr": {"number": 1.684, "median_distance_angstrom": 2.134}}, "Ta": {"O": {"number": 5.86, "median_distance_angstrom": 1.982}}, "Zr": {"O": {"number": 6.51, "median_distance_angstrom": 2.134}}}, "spectrum": {"note": "Near and below the gap it includes the defect states that so fast a quench leaves.", "photon_energy_ev": [4.0, 4.5, 5.0, 5.5, 6.0, 6.5, 7.0, 7.5, 8.0], "epsilon_2": [0.0, 0.0, 0.056, 0.485, 1.71, 3.268, 4.469, 4.936, 4.904]}, "notes_on_the_results": {"remarks": ["HSE06's highest filled and lowest empty levels at Γ, which may be a defect's, lie 4.83, 4.95, 4.76, 4.84 eV apart in the cells. It puts the six levels on each side of the gap 1.11 eV further apart, on average, than r²SCAN does.", "Tauc's line is fitted to the cells' mean r²SCAN spectrum of independent electrons, raised by that much, where α is 30,000 to 200,000 cm⁻¹. α first reaches 10,000 cm⁻¹ at 5.10 eV and 100,000 cm⁻¹ at 5.75 eV.", "The cells' own indices are 2.057, 2.073, 2.062, 2.076, and those cells' mean density is 5.786 g/cm³."]}, "run_times": ["melt and quench on the learned potential PET-MAD-S 1.6 (with VASP's single points, to correct its pressure), 6 runs (99 to 102 atoms): 6,328 to 7,363 s each on 4 vCPUs (AMD EPYC).", "r²SCAN+rVV10 relaxation in VASP, 6 runs (99 to 102 atoms): 435 to 997 s each on 16 vCPUs (AMD EPYC, Intel Xeon).", "r²SCAN response to a field in VASP, 4 runs (99 to 102 atoms): 1,849 to 2,723 s each on 16 vCPUs (AMD EPYC).", "r²SCAN+rVV10 force constants in VASP, 4 runs (99 to 102 atoms): 442 to 719 s each on 16 vCPUs (AMD EPYC, Intel Xeon).", "r²SCAN+rVV10 elastic constants in VASP, 6 runs (99 to 102 atoms): 769 to 2,675 s each on 16 vCPUs (AMD EPYC).", "HSE06 levels in VASP, 4 runs (99 to 102 atoms): 205 to 414 s each on 16 vCPUs (AMD EPYC, Intel Xeon).", "r²SCAN optical spectrum in VASP, 4 runs (99 to 102 atoms): 662 to 1,286 s each on 16 vCPUs (AMD EPYC)."]}